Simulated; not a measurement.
{"formula": "RbCaCdBr5", "space_group": "C2/c", "property": "effective masses", "method": {"name": "r²SCAN+rVV10 without spin–orbit coupling or phonons, as the bare bands' conductivity masses, averaged over each edge's carriers at 300 K", "program": "The DFT code and BoltzTraP2 26.3.1", "known_error": "We have no test on bands as narrow as its holes', whose masses depend strongly on the functional, and whose real carriers often hop as small polarons, while in our tests the electrons' masses of 12 semiconductors were 8% off HSE06's."}, "notes": ["A carrier's mass is the harmonic mean over directions.", "The distance to the next band is the least at one k-point, among the states within 0.1 eV of the edge.", "The remaining notes are on the crystal's structure and ground state.", "The gap of a halide in r²SCAN+rVV10 is typically 25 to 35% too narrow, by our tests."], "values": {"electron_mass_mₑ": 0.44, "electron_masses_by_direction_mₑ": {"at 15° from [10−1]": 0.49, "across that direction": 0.42}, "electron_density_of_states_mass_mₑ": 0.43, "effective_density_of_conduction_states_at_300_K_per_cm3": 7e+18, "conduction_bottom_at": "Γ", "distance_to_the_next_conduction_band_eV": 0.71, "hole_mass_mₑ": 3.2, "hole_masses_by_direction_mₑ": {"at 9° from [101]": 1.6, "along b": 5.0, "at 15° from [10−1]": 8.8}, "hole_density_of_states_mass_mₑ": 3.2, "effective_density_of_valence_states_at_300_K_per_cm3": 1.4e+20, "valence_top_at": "Γ", "distance_to_the_next_valence_band_eV": 0.01}, "structure": {"cell": {"a": 9.415, "b": 12.684, "c": 10.274, "beta": 111.97}, "sites": [["Rb", "4e", 0, 0.3491, 0.25], ["Ca", "4a", 0, 0, 0], ["Cd", "4e", 0, 0.6833, 0.25], ["Br", "4e", 0, 0.0842, 0.25], ["Br", "8f", 0.1235, 0.2074, 0.6066], ["Br", "8f", 0.1846, 0.4342, 0.9539]], "relaxed_in": "r²SCAN+rVV10", "starting_structure": "a calculated one from the Alexandria database"}, "ground_state": {"method": "r²SCAN+rVV10", "program": "dft", "energy_above_hull_meV_per_atom": 54, "magnetic_order": "none"}, "run_times": {"this_property": ["r²SCAN+rVV10 single point with band energies, 6 runs (16 atoms, 18 k-points): from 10 s (bands at 33 k-points) to 52 s (bands at 320 k-points) on 16 vCPUs (Intel Xeon), summing to 2.5 min.", "BoltzTraP2, band interpolation and Boltzmann transport (16 atoms, 9 bands, 400 irreducible k-points): 12 s on 4 vCPUs (Intel Xeon).", "Together these used 41 vCPU-minutes."]}}